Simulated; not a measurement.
{"material": "amorphous Lu₀.₇Ba₀.₃O₁.₃₅ on 4H-SiC", "family": "amorphous insulators on GaN and silicon carbide", "design": {"channel": "4H-SiC", "host": "Lu", "guest": "Ba", "share": 0.3, "nitrogen": 0}, "what": "one periodic stack of amorphous Lu₀.₇Ba₀.₃O₁.₃₅ and 4H-SiC(0001), with two interfaces", "formula": "Ba12Lu28C120H24O66Si120", "method": "Quenched from the melt with the learned potential PET-MAD, and partly relaxed in r²SCAN with the channel's inner planes held. The barriers use this stack's line-up, HSE06 edges for the channel, and dielectric-dependent PBE0 edges for the vibrating glass. The channel is two mirrored halves, whose backs are capped with hydrogen and face each other across a gap.", "check_against_measurements": {"summary": "Barriers for holes were compared with 18 photoemission values from three groups, mostly of simple oxides on GaN. A change of insulator within one group's values was 0.63 eV off, against 1.03 eV for predicting no change, but among the metal oxides alone it was hardly better than predicting no change. Barriers for electrons failed the same check (1.6 eV off, no better than no change), and oxynitrides, the interface's own dipole and the other properties are unchecked.", "properties": {"barrier for holes": {"bar": "missed, with an error in a change of 0.63 eV, where 0.5 was allowed and predicting no change gives 1.03", "least_change_taken_as_resolved": "0.65 eV"}}, "failed": {"barrier for electrons": "an error in a change of 1.63 eV, against a bar of 0.50 and 1.60 for predicting no change"}}, "known_limit": "Against 12 measured cases on GaN and SiC, ten of this method's conduction edges were within about 0.8 eV, as often high as low. MgO's was about 3 eV too low, and that of an oxide of Al and Ti 1.5 eV too high. So a change in the barrier for electrons between insulators was no better than predicting none.", "caveats": ["By our own rule, a cell is partly crystallised if its cations' strongest Bragg peak is over half a perfect crystal's. Glassy ones have 0.15 to 0.4 of it, and some lie between.", "The hybrid's gaps of these glasses can miss those of real films by about 2 eV either way. Silica's is 9.9 eV against a measured 8.9 (Afanas'ev and Stesmans, 2000), and MgO's barriers on GaN are 2.3 eV for holes and 0.1 for electrons, against a measured 1.2 and 2.8 (Supardan and colleagues, 2019)."], "quench_ps": 13.8, "partly_crystallised": false, "strongest_bragg_peak_of_the_cations": 0.256, "barriers_ev": {"electrons": 0.327, "holes": 1.834}, "r2scan_gap_at_one_k_point_ev": 1.36, "largest_force_left_ev_angstrom": 0.363, "structure_from_learned_potential": {"lattice_angstrom": [[9.228, 5.328, 0.0], [-9.228, 5.328, 0.0], [0.0, 0.0, 47.898]], "sites_fractional": [["Si", 0.9988, 0.5003, 0.5739], ["Si", 0.1705, 0.8339, 0.572], ["Si", 0.0033, 0.9978, 0.5722], ["Si", 0.1627, 0.3333, 0.5735], ["Si", 0.3293, 0.6623, 0.5733], ["Si", 0.3348, 0.1693, 0.5715], ["Si", 0.4973, 0.4999, 0.5722], ["Si", 0.6662, 0.8297, 0.5727], ["Si", 0.5022, 0.0034, 0.5715], ["Si", 0.6662, 0.3403, 0.5728], ["Si", 0.8363, 0.6668, 0.5711], ["Si", 0.8344, 0.1707, 0.5728], ["C", 0.1661, 0.6657, 0.5596], ["C", 0.3355, 0.0014, 0.5588], ["C", 0.1661, 0.1677, 0.5595], ["C", 0.3306, 0.4985, 0.5594], ["C", 0.5, 0.8329, 0.5603], ["C", 0.4998, 0.3359, 0.5587], ["C", 0.6671, 0.6663, 0.5591], ["C", 0.8332, 0.9999, 0.5606], ["C", 0.6676, 0.1705, 0.5597], ["C", 0.8344, 0.5007, 0.5589], ["C", 0.0031, 0.8331, 0.5586], ["C", 0.9987, 0.3343, 0.5593], ["Si", 0.1662, 0.666, 0.52], ["Si", 0.3337, 0.0001, 0.5194], ["Si", 0.1665, 0.1672, 0.5199], ["Si", 0.3324, 0.4994, 0.5199], ["Si", 0.4998, 0.833, 0.52], ["Si", 0.5001, 0.334, 0.5195], ["Si", 0.6666, 0.6666, 0.5196], ["Si", 0.8332, 0.0001, 0.5201], ["Si", 0.667, 0.1677, 0.5198], ["Si", 0.8337, 0.4999, 0.5197], ["Si", 0.0007, 0.8332, 0.5194], ["Si", 0.9998, 0.3337, 0.5199], ["C", 0.1667, 0.5, 0.5065], ["C", 0.3333, 0.8333, 0.5065], ["C", 0.1667, 1.0, 0.5065], ["C", 0.3333, 0.3333, 0.5065], ["C", 0.5, 0.6667, 0.5065], ["C", 0.5, 0.1667, 0.5065], ["C", 0.6667, 0.5, 0.5065], ["C", 0.8333, 0.8333, 0.5065], ["C", 0.6667, 1.0, 0.5065], ["C", 0.8333, 0.3333, 0.5065], ["C", 0.0, 0.6667, 0.5065], ["C", 0.0, 0.1667, 0.5065], ["Si", 0.1667, 0.5, 0.467], ["Si", 0.3333, 0.8333, 0.467], ["Si", 0.1667, 1.0, 0.467], ["Si", 0.3333, 0.3333, 0.467], ["Si", 0.5, 0.6667, 0.467], ["Si", 0.5, 0.1667, 0.467], ["Si", 0.6667, 0.5, 0.467], ["Si", 0.8333, 0.8333, 0.467], ["Si", 0.6667, 1.0, 0.467], ["Si", 0.8333, 0.3333, 0.467], ["Si", 0.0, 0.6667, 0.467], ["Si", 0.0, 0.1667, 0.467], ["C", 0.1667, 0.6667, 0.4538], ["C", 0.3333, 0.0, 0.4538], ["C", 0.1667, 0.1667, 0.4538], ["C", 0.3333, 0.5, 0.4538], ["C", 0.5, 0.8333, 0.4538], ["C", 0.5, 0.3333, 0.4538], ["C", 0.6667, 0.6667, 0.4538], ["C", 0.8333, 0.0, 0.4538], ["C", 0.6667, 0.1667, 0.4538], ["C", 0.8333, 0.5, 0.4538], ["C", 0.0, 0.8333, 0.4538], ["C", 0.0, 0.3333, 0.4538], ["Si", 0.1667, 0.6667, 0.4144], ["Si", 0.3333, 0.0, 0.4144], ["Si", 0.1667, 0.1667, 0.4144], ["Si", 0.3333, 0.5, 0.4144], ["Si", 0.5, 0.8333, 0.4144], ["Si", 0.5, 0.3333, 0.4144], ["Si", 0.6667, 0.6667, 0.4144], ["Si", 0.8333, 0.0, 0.4144], ["Si", 0.6667, 0.1667, 0.4144], ["Si", 0.8333, 0.5, 0.4144], ["Si", 0.0, 0.8333, 0.4144], ["Si", 0.0, 0.3333, 0.4144], ["C", 1.0, 0.5, 0.4014], ["C", 0.1667, 0.8333, 0.4014], ["C", 0.0, 0.0, 0.4014], ["C", 0.1667, 0.3333, 0.4014], ["C", 0.3333, 0.6667, 0.4014], ["C", 0.3333, 0.1667, 0.4014], ["C", 0.5, 0.5, 0.4014], ["C", 0.6667, 0.8333, 0.4014], ["C", 0.5, 1.0, 0.4014], ["C", 0.6667, 0.3333, 0.4014], ["C", 0.8333, 0.6667, 0.4014], ["C", 0.8333, 0.1667, 0.4014], ["Si", 1.0, 0.5, 0.3619], ["Si", 0.1667, 0.8333, 0.3619], ["Si", 0.0, 0.0, 0.3619], ["Si", 0.1667, 0.3333, 0.3619], ["Si", 0.3333, 0.6667, 0.3619], ["Si", 0.3333, 0.1667, 0.3619], ["Si", 0.5, 0.5, 0.3619], ["Si", 0.6667, 0.8333, 0.3619], ["Si", 0.5, 1.0, 0.3619], ["Si", 0.6667, 0.3333, 0.3619], ["Si", 0.8333, 0.6667, 0.3619], ["Si", 0.8333, 0.1667, 0.3619], ["C", 0.1667, 0.6667, 0.3487], ["C", 0.3333, 0.0, 0.3487], ["C", 0.1667, 0.1667, 0.3487], ["C", 0.3333, 0.5, 0.3487], ["C", 0.5, 0.8333, 0.3487], ["C", 0.5, 0.3333, 0.3487], ["C", 0.6667, 0.6667, 0.3487], ["C", 0.8333, 0.0, 0.3487], ["C", 0.6667, 0.1667, 0.3487], ["C", 0.8333, 0.5, 0.3487], ["C", 0.0, 0.8333, 0.3487], ["C", 0.0, 0.3333, 0.3487], ["H", 0.1667, 0.6667, 0.3264], ["H", 0.3333, 0.0, 0.3264], ["H", 0.1667, 0.1667, 0.3264], ["H", 0.3333, 0.5, 0.3264], ["H", 0.5, 0.8333, 0.3264], ["H", 0.5, 0.3333, 0.3264], ["H", 0.6667, 0.6667, 0.3264], ["H", 0.8333, 0.0, 0.3264], ["H", 0.6667, 0.1667, 0.3264], ["H", 0.8333, 0.5, 0.3264], ["H", 0.0, 0.8333, 0.3264], ["H", 0.0, 0.3333, 0.3264], ["Si", 0.9998, 0.5052, 0.9976], ["Si", 0.1687, 0.8402, 0.999], ["Si", 0.0015, 0.0024, 0.998], ["Si", 0.1725, 0.3413, 0.9977], ["Si", 0.3285, 0.6701, 0.998], ["Si", 0.3347, 0.1717, 0.0109], ["Si", 0.5028, 0.5023, 0.9982], ["Si", 0.6713, 0.8373, 0.998], ["Si", 0.5041, 0.0021, 0.0092], ["Si", 0.6554, 0.3215, 0.9985], ["Si", 0.8349, 0.6747, 0.9975], ["Si", 0.8392, 0.1703, 0.9978], ["C", 0.1654, 0.6716, 0.0127], ["C", 0.3363, 0.0035, 0.0143], ["C", 0.1665, 0.1698, 0.013], ["C", 0.3367, 0.506, 0.0119], ["C", 0.4999, 0.8329, 0.0127], ["C", 0.5018, 0.3371, 0.0144], ["C", 0.6674, 0.6696, 0.0123], ["C", 0.8365, 0.0034, 0.0123], ["C", 0.6712, 0.168, 0.0139], ["C", 0.8266, 0.4976, 0.0103], ["C", 0.0026, 0.8378, 0.0125], ["C", 0.0035, 0.3383, 0.0116], ["Si", 0.1653, 0.6664, 0.0519], ["Si", 0.3328, 0.9992, 0.0545], ["Si", 0.165, 0.1674, 0.0532], ["Si", 0.3335, 0.5016, 0.0516], ["Si", 0.5003, 0.8319, 0.053], ["Si", 0.5019, 0.336, 0.0538], ["Si", 0.6672, 0.6676, 0.0517], ["Si", 0.8341, 0.0001, 0.0517], ["Si", 0.6693, 0.1681, 0.0534], ["Si", 0.8323, 0.4999, 0.051], ["Si", 0.9992, 0.833, 0.0519], ["Si", 0.0011, 0.3348, 0.0514], ["C", 0.1667, 0.5, 0.0656], ["C", 0.3333, 0.8333, 0.0656], ["C", 0.1667, 1.0, 0.0656], ["C", 0.3333, 0.3333, 0.0656], ["C", 0.5, 0.6667, 0.0656], ["C", 0.5, 0.1667, 0.0656], ["C", 0.6667, 0.5, 0.0656], ["C", 0.8333, 0.8333, 0.0656], ["C", 0.6667, 1.0, 0.0656], ["C", 0.8333, 0.3333, 0.0656], ["C", 0.0, 0.6667, 0.0656], ["C", 0.0, 0.1667, 0.0656], ["Si", 0.1667, 0.5, 0.1051], ["Si", 0.3333, 0.8333, 0.1051], ["Si", 0.1667, 1.0, 0.1051], ["Si", 0.3333, 0.3333, 0.1051], ["Si", 0.5, 0.6667, 0.1051], ["Si", 0.5, 0.1667, 0.1051], ["Si", 0.6667, 0.5, 0.1051], ["Si", 0.8333, 0.8333, 0.1051], ["Si", 0.6667, 1.0, 0.1051], ["Si", 0.8333, 0.3333, 0.1051], ["Si", 0.0, 0.6667, 0.1051], ["Si", 0.0, 0.1667, 0.1051], ["C", 0.1667, 0.6667, 0.1183], ["C", 0.3333, 0.0, 0.1183], ["C", 0.1667, 0.1667, 0.1183], ["C", 0.3333, 0.5, 0.1183], ["C", 0.5, 0.8333, 0.1183], ["C", 0.5, 0.3333, 0.1183], ["C", 0.6667, 0.6667, 0.1183], ["C", 0.8333, 0.0, 0.1183], ["C", 0.6667, 0.1667, 0.1183], ["C", 0.8333, 0.5, 0.1183], ["C", 0.0, 0.8333, 0.1183], ["C", 0.0, 0.3333, 0.1183], ["Si", 0.1667, 0.6667, 0.1577], ["Si", 0.3333, 0.0, 0.1577], ["Si", 0.1667, 0.1667, 0.1577], ["Si", 0.3333, 0.5, 0.1577], ["Si", 0.5, 0.8333, 0.1577], ["Si", 0.5, 0.3333, 0.1577], ["Si", 0.6667, 0.6667, 0.1577], ["Si", 0.8333, 0.0, 0.1577], ["Si", 0.6667, 0.1667, 0.1577], ["Si", 0.8333, 0.5, 0.1577], ["Si", 0.0, 0.8333, 0.1577], ["Si", 0.0, 0.3333, 0.1577], ["C", 1.0, 0.5, 0.1707], ["C", 0.1667, 0.8333, 0.1707], ["C", 0.0, 0.0, 0.1707], ["C", 0.1667, 0.3333, 0.1707], ["C", 0.3333, 0.6667, 0.1707], ["C", 0.3333, 0.1667, 0.1707], ["C", 0.5, 0.5, 0.1707], ["C", 0.6667, 0.8333, 0.1707], ["C", 0.5, 1.0, 0.1707], ["C", 0.6667, 0.3333, 0.1707], ["C", 0.8333, 0.6667, 0.1707], ["C", 0.8333, 0.1667, 0.1707], ["Si", 1.0, 0.5, 0.2103], ["Si", 0.1667, 0.8333, 0.2103], ["Si", 0.0, 0.0, 0.2103], ["Si", 0.1667, 0.3333, 0.2103], ["Si", 0.3333, 0.6667, 0.2103], ["Si", 0.3333, 0.1667, 0.2103], ["Si", 0.5, 0.5, 0.2103], ["Si", 0.6667, 0.8333, 0.2103], ["Si", 0.5, 1.0, 0.2103], ["Si", 0.6667, 0.3333, 0.2103], ["Si", 0.8333, 0.6667, 0.2103], ["Si", 0.8333, 0.1667, 0.2103], ["C", 0.1667, 0.6667, 0.2234], ["C", 0.3333, 0.0, 0.2234], ["C", 0.1667, 0.1667, 0.2234], ["C", 0.3333, 0.5, 0.2234], ["C", 0.5, 0.8333, 0.2234], ["C", 0.5, 0.3333, 0.2234], ["C", 0.6667, 0.6667, 0.2234], ["C", 0.8333, 0.0, 0.2234], ["C", 0.6667, 0.1667, 0.2234], ["C", 0.8333, 0.5, 0.2234], ["C", 0.0, 0.8333, 0.2234], ["C", 0.0, 0.3333, 0.2234], ["H", 0.1667, 0.6667, 0.2458], ["H", 0.3333, 0.0, 0.2458], ["H", 0.1667, 0.1667, 0.2458], ["H", 0.3333, 0.5, 0.2458], ["H", 0.5, 0.8333, 0.2458], ["H", 0.5, 0.3333, 0.2458], ["H", 0.6667, 0.6667, 0.2458], ["H", 0.8333, 0.0, 0.2458], ["H", 0.6667, 0.1667, 0.2458], ["H", 0.8333, 0.5, 0.2458], ["H", 0.0, 0.8333, 0.2458], ["H", 0.0, 0.3333, 0.2458], ["O", 0.018, 0.0187, 0.9646], ["Lu", 0.4644, 0.0273, 0.6969], ["Lu", 0.9524, 0.9023, 0.8213], ["O", 0.9892, 0.6707, 0.6686], ["O", 0.6696, 0.4629, 0.7857], ["O", 0.0489, 0.9002, 0.7824], ["Lu", 0.0889, 0.0684, 0.6899], ["O", 0.5219, 0.847, 0.8508], ["Lu", 0.9844, 0.6675, 0.8756], ["O", 0.1516, 0.3346, 0.6075], ["O", 0.3303, 0.6611, 0.6073], ["O", 0.4841, 0.1679, 0.7301], ["O", 0.8475, 0.3202, 0.6642], ["Lu", 0.3341, 0.0193, 0.6335], ["O", 0.9303, 0.7014, 0.8315], ["O", 0.0081, 0.5441, 0.9066], ["O", 0.8261, 0.8161, 0.6575], ["Lu", 0.6714, 0.6156, 0.6336], ["O", 0.8293, 0.9933, 0.835], ["O", 0.5068, 0.4767, 0.9653], ["O", 0.3247, 0.6872, 0.9647], ["O", 0.6749, 0.1464, 0.8871], ["O", 0.8435, 0.6982, 0.9642], ["Lu", 0.5095, 0.9478, 0.7562], ["Ba", 0.0241, 0.3261, 0.924], ["O", 0.6726, 0.0027, 0.6558], ["O", 0.748, 0.7799, 0.7303], ["O", 0.3424, 0.8023, 0.9094], ["O", 0.1717, 0.0016, 0.8361], ["O", 0.9965, 0.1799, 0.7154], ["Lu", 0.8524, 0.003, 0.6314], ["O", 0.3402, 0.1702, 0.6053], ["Lu", 0.1647, 0.8148, 0.813], ["Ba", 0.7651, 0.485, 0.9348], ["Lu", 0.008, 0.8027, 0.6348], ["O", 0.6073, 0.2695, 0.9665], ["O", 0.6402, 0.0151, 0.7153], ["Lu", 0.6127, 0.3021, 0.874], ["O", 0.0021, 0.9821, 0.6061], ["Ba", 0.5513, 0.7352, 0.6988], ["Lu", 0.8254, 0.1481, 0.6885], ["O", 0.4293, 0.2354, 0.8978], ["O", 0.7533, 0.5217, 0.8733], ["O", 0.3066, 0.5225, 0.8246], ["Lu", 0.6259, 0.8714, 0.8117], ["Lu", 0.1682, 0.6847, 0.6895], ["Lu", 0.2669, 0.5725, 0.7842], ["Lu", 0.4837, 0.8299, 0.6307], ["O", 0.8329, 0.1736, 0.6076], ["Lu", 0.1509, 0.8318, 0.7497], ["O", 0.023, 0.641, 0.7247], ["O", 0.6645, 0.3522, 0.6066], ["O", 0.662, 0.8184, 0.6083], ["Ba", 0.3635, 0.974, 0.8738], ["O", 0.7161, 0.5103, 0.728], ["O", 0.9595, 0.0826, 0.8996], ["O", 0.6675, 0.8441, 0.9647], ["O", 0.3439, 0.9463, 0.7825], ["Ba", 0.2559, 0.2742, 0.8591], ["O", 0.4809, 0.7435, 0.7723], ["O", 0.4982, 0.5053, 0.6063], ["O", 0.9957, 0.1652, 0.6595], ["O", 0.1211, 0.6552, 0.7818], ["O", 0.8278, 0.1732, 0.9646], ["Lu", 0.7012, 0.5496, 0.826], ["O", 0.2002, 0.8788, 0.9663], ["Ba", 0.4187, 0.2141, 0.7875], ["O", 0.5731, 0.5185, 0.6718], ["O", 0.1871, 0.3365, 0.9645], ["Ba", 0.9054, 0.0188, 0.7571], ["Ba", 0.8779, 0.4343, 0.7592], ["O", 0.5009, 0.1738, 0.6624], ["Lu", 0.8958, 0.899, 0.9282], ["O", 0.136, 0.4001, 0.7584], ["Ba", 0.5874, 0.008, 0.939], ["Lu", 0.8719, 0.695, 0.7046], ["Lu", 0.6334, 0.6114, 0.7598], ["Ba", 0.3034, 0.1901, 0.9439], ["O", 0.2836, 0.4759, 0.8892], ["O", 0.1631, 0.9972, 0.6566], ["O", 0.9975, 0.498, 0.6077], ["Lu", 0.1576, 0.7145, 0.9353], ["O", 0.0263, 0.815, 0.9089], ["O", 0.7131, 0.7332, 0.8034], ["O", 0.6893, 0.0419, 0.7821], ["O", 0.5065, 0.0083, 0.6071], ["Lu", 0.2052, 0.3841, 0.7185], ["Ba", 0.3225, 0.3254, 0.6434], ["Lu", 0.5156, 0.3646, 0.7081], ["O", 0.0507, 0.9084, 0.7194], ["O", 0.2821, 0.2558, 0.6978], ["Lu", 0.3263, 0.6437, 0.861], ["O", 0.5239, 0.3242, 0.8367], ["O", 0.6955, 0.8424, 0.9069], ["Lu", 0.6815, 0.2146, 0.6348], ["O", 0.8413, 0.6674, 0.6054], ["O", 0.1848, 0.7235, 0.8515], ["O", 0.3243, 0.8375, 0.722], ["O", 0.1812, 0.8426, 0.6063], ["Ba", 0.4674, 0.6281, 0.928], ["O", 0.4396, 0.4871, 0.7339], ["Lu", 0.757, 0.0021, 0.8764], ["O", 0.0056, 0.5215, 0.9639], ["O", 0.3531, 0.85, 0.6625], ["O", 0.1879, 0.4986, 0.6806], ["Lu", 0.0427, 0.393, 0.6396]]}, "structure_after_r2scan": {"lattice_angstrom": [[9.228, 5.328, 0.0], [-9.228, 5.328, 0.0], [0.0, 0.0, 47.898]], "sites_fractional": [["Si", 0.9979, 0.4993, 0.5735], ["Si", 0.1677, 0.8318, 0.5718], ["Si", 0.0015, 0.9963, 0.5723], ["Si", 0.1629, 0.3319, 0.5732], ["Si", 0.3276, 0.6605, 0.5725], ["Si", 0.3342, 0.1673, 0.5722], ["Si", 0.498, 0.5, 0.5727], ["Si", 0.6646, 0.8311, 0.5717], ["Si", 0.499, 0.9994, 0.5715], ["Si", 0.6662, 0.3385, 0.5731], ["Si", 0.8343, 0.6677, 0.5706], ["Si", 0.8352, 0.1679, 0.5733], ["C", 0.1644, 0.6644, 0.5592], ["C", 0.3339, 1.0, 0.559], ["C", 0.1661, 0.1662, 0.5598], ["C", 0.3311, 0.497, 0.5594], ["C", 0.4974, 0.8316, 0.5594], ["C", 0.4998, 0.3345, 0.5593], ["C", 0.6654, 0.6661, 0.5589], ["C", 0.8334, 0.9999, 0.56], ["C", 0.667, 0.1686, 0.5607], ["C", 0.8328, 0.4998, 0.5591], ["C", 0.0018, 0.8326, 0.5583], ["C", 0.9982, 0.3331, 0.5594], ["Si", 0.1658, 0.6658, 0.5199], ["Si", 0.3333, 0.9998, 0.5196], ["Si", 0.1665, 0.1667, 0.5201], ["Si", 0.3327, 0.499, 0.5199], ["Si", 0.4991, 0.8327, 0.5197], ["Si", 0.5001, 0.3338, 0.5198], ["Si", 0.666, 0.6663, 0.5196], ["Si", 0.8336, 0.0003, 0.52], ["Si", 0.667, 0.1674, 0.5201], ["Si", 0.8333, 0.4995, 0.5198], ["Si", 0.0006, 0.8332, 0.5194], ["Si", 0.9996, 0.3332, 0.52], ["C", 0.1667, 0.5, 0.5065], ["C", 0.3333, 0.8333, 0.5065], ["C", 0.1667, 1.0, 0.5065], ["C", 0.3333, 0.3333, 0.5065], ["C", 0.5, 0.6667, 0.5065], ["C", 0.5, 0.1667, 0.5065], ["C", 0.6667, 0.5, 0.5065], ["C", 0.8333, 0.8333, 0.5065], ["C", 0.6667, 1.0, 0.5065], ["C", 0.8333, 0.3333, 0.5065], ["C", 0.0, 0.6667, 0.5065], ["C", 0.0, 0.1667, 0.5065], ["Si", 0.1667, 0.5, 0.467], ["Si", 0.3333, 0.8333, 0.467], ["Si", 0.1667, 1.0, 0.467], ["Si", 0.3333, 0.3333, 0.467], ["Si", 0.5, 0.6667, 0.467], ["Si", 0.5, 0.1667, 0.467], ["Si", 0.6667, 0.5, 0.467], ["Si", 0.8333, 0.8333, 0.467], ["Si", 0.6667, 1.0, 0.467], ["Si", 0.8333, 0.3333, 0.467], ["Si", 0.0, 0.6667, 0.467], ["Si", 0.0, 0.1667, 0.467], ["C", 0.1667, 0.6667, 0.4538], ["C", 0.3333, 0.0, 0.4538], ["C", 0.1667, 0.1667, 0.4538], ["C", 0.3333, 0.5, 0.4538], ["C", 0.5, 0.8333, 0.4538], ["C", 0.5, 0.3333, 0.4538], ["C", 0.6667, 0.6667, 0.4538], ["C", 0.8333, 0.0, 0.4538], ["C", 0.6667, 0.1667, 0.4538], ["C", 0.8333, 0.5, 0.4538], ["C", 0.0, 0.8333, 0.4538], ["C", 0.0, 0.3333, 0.4538], ["Si", 0.1667, 0.6667, 0.4144], ["Si", 0.3333, 0.0, 0.4144], ["Si", 0.1667, 0.1667, 0.4144], ["Si", 0.3333, 0.5, 0.4144], ["Si", 0.5, 0.8333, 0.4144], ["Si", 0.5, 0.3333, 0.4144], ["Si", 0.6667, 0.6667, 0.4144], ["Si", 0.8333, 0.0, 0.4144], ["Si", 0.6667, 0.1667, 0.4144], ["Si", 0.8333, 0.5, 0.4144], ["Si", 0.0, 0.8333, 0.4144], ["Si", 0.0, 0.3333, 0.4144], ["C", 1.0, 0.5, 0.4014], ["C", 0.1667, 0.8333, 0.4014], ["C", 0.0, 0.0, 0.4014], ["C", 0.1667, 0.3333, 0.4014], ["C", 0.3333, 0.6667, 0.4014], ["C", 0.3333, 0.1667, 0.4014], ["C", 0.5, 0.5, 0.4014], ["C", 0.6667, 0.8333, 0.4014], ["C", 0.5, 1.0, 0.4014], ["C", 0.6667, 0.3333, 0.4014], ["C", 0.8333, 0.6667, 0.4014], ["C", 0.8333, 0.1667, 0.4014], ["Si", 1.0, 0.5, 0.3619], ["Si", 0.1667, 0.8333, 0.3619], ["Si", 0.0, 0.0, 0.3619], ["Si", 0.1667, 0.3333, 0.3619], ["Si", 0.3333, 0.6667, 0.3619], ["Si", 0.3333, 0.1667, 0.3619], ["Si", 0.5, 0.5, 0.3619], ["Si", 0.6667, 0.8333, 0.3619], ["Si", 0.5, 1.0, 0.3619], ["Si", 0.6667, 0.3333, 0.3619], ["Si", 0.8333, 0.6667, 0.3619], ["Si", 0.8333, 0.1667, 0.3619], ["C", 0.1667, 0.6667, 0.3487], ["C", 0.3333, 0.0, 0.3487], ["C", 0.1667, 0.1667, 0.3487], ["C", 0.3333, 0.5, 0.3487], ["C", 0.5, 0.8333, 0.3487], ["C", 0.5, 0.3333, 0.3487], ["C", 0.6667, 0.6667, 0.3487], ["C", 0.8333, 0.0, 0.3487], ["C", 0.6667, 0.1667, 0.3487], ["C", 0.8333, 0.5, 0.3487], ["C", 0.0, 0.8333, 0.3487], ["C", 0.0, 0.3333, 0.3487], ["H", 0.1667, 0.6667, 0.3264], ["H", 0.3333, 0.0, 0.3264], ["H", 0.1667, 0.1667, 0.3264], ["H", 0.3333, 0.5, 0.3264], ["H", 0.5, 0.8333, 0.3264], ["H", 0.5, 0.3333, 0.3264], ["H", 0.6667, 0.6667, 0.3264], ["H", 0.8333, 0.0, 0.3264], ["H", 0.6667, 0.1667, 0.3264], ["H", 0.8333, 0.5, 0.3264], ["H", 0.0, 0.8333, 0.3264], ["H", 0.0, 0.3333, 0.3264], ["Si", 0.9988, 0.5015, 0.9976], ["Si", 0.1678, 0.8358, 0.9983], ["Si", 0.0013, 0.0004, 0.9976], ["Si", 0.1722, 0.3394, 0.9979], ["Si", 0.3285, 0.6674, 0.9982], ["Si", 0.3335, 0.1696, 0.0103], ["Si", 0.5024, 0.4999, 0.9986], ["Si", 0.6692, 0.8355, 0.9979], ["Si", 0.5027, 0.0007, 0.0092], ["Si", 0.6535, 0.3189, 0.9986], ["Si", 0.8339, 0.6722, 0.9972], ["Si", 0.8368, 0.1674, 0.9979], ["C", 0.1644, 0.6684, 0.0125], ["C", 0.3338, 0.0009, 0.0142], ["C", 0.1657, 0.1678, 0.013], ["C", 0.3366, 0.5042, 0.0121], ["C", 0.4989, 0.832, 0.0128], ["C", 0.5004, 0.3344, 0.0146], ["C", 0.6673, 0.6684, 0.0121], ["C", 0.8358, 0.0012, 0.012], ["C", 0.6701, 0.1663, 0.0141], ["C", 0.8262, 0.4959, 0.01], ["C", 0.0021, 0.8353, 0.012], ["C", 0.0023, 0.3355, 0.0115], ["Si", 0.1649, 0.6657, 0.0517], ["Si", 0.3322, 0.9987, 0.0545], ["Si", 0.165, 0.1671, 0.0531], ["Si", 0.3335, 0.5013, 0.0515], ["Si", 0.5003, 0.832, 0.053], ["Si", 0.5013, 0.3354, 0.0538], ["Si", 0.6672, 0.6675, 0.0515], ["Si", 0.8342, 0.9996, 0.0514], ["Si", 0.6691, 0.1675, 0.0535], ["Si", 0.8319, 0.4993, 0.0508], ["Si", 0.9991, 0.8323, 0.0515], ["Si", 0.001, 0.3342, 0.0513], ["C", 0.1667, 0.5, 0.0656], ["C", 0.3333, 0.8333, 0.0656], ["C", 0.1667, 1.0, 0.0656], ["C", 0.3333, 0.3333, 0.0656], ["C", 0.5, 0.6667, 0.0656], ["C", 0.5, 0.1667, 0.0656], ["C", 0.6667, 0.5, 0.0656], ["C", 0.8333, 0.8333, 0.0656], ["C", 0.6667, 1.0, 0.0656], ["C", 0.8333, 0.3333, 0.0656], ["C", 0.0, 0.6667, 0.0656], ["C", 0.0, 0.1667, 0.0656], ["Si", 0.1667, 0.5, 0.1051], ["Si", 0.3333, 0.8333, 0.1051], ["Si", 0.1667, 1.0, 0.1051], ["Si", 0.3333, 0.3333, 0.1051], ["Si", 0.5, 0.6667, 0.1051], ["Si", 0.5, 0.1667, 0.1051], ["Si", 0.6667, 0.5, 0.1051], ["Si", 0.8333, 0.8333, 0.1051], ["Si", 0.6667, 1.0, 0.1051], ["Si", 0.8333, 0.3333, 0.1051], ["Si", 0.0, 0.6667, 0.1051], ["Si", 0.0, 0.1667, 0.1051], ["C", 0.1667, 0.6667, 0.1183], ["C", 0.3333, 0.0, 0.1183], ["C", 0.1667, 0.1667, 0.1183], ["C", 0.3333, 0.5, 0.1183], ["C", 0.5, 0.8333, 0.1183], ["C", 0.5, 0.3333, 0.1183], ["C", 0.6667, 0.6667, 0.1183], ["C", 0.8333, 0.0, 0.1183], ["C", 0.6667, 0.1667, 0.1183], ["C", 0.8333, 0.5, 0.1183], ["C", 0.0, 0.8333, 0.1183], ["C", 0.0, 0.3333, 0.1183], ["Si", 0.1667, 0.6667, 0.1577], ["Si", 0.3333, 0.0, 0.1577], ["Si", 0.1667, 0.1667, 0.1577], ["Si", 0.3333, 0.5, 0.1577], ["Si", 0.5, 0.8333, 0.1577], ["Si", 0.5, 0.3333, 0.1577], ["Si", 0.6667, 0.6667, 0.1577], ["Si", 0.8333, 0.0, 0.1577], ["Si", 0.6667, 0.1667, 0.1577], ["Si", 0.8333, 0.5, 0.1577], ["Si", 0.0, 0.8333, 0.1577], ["Si", 0.0, 0.3333, 0.1577], ["C", 1.0, 0.5, 0.1707], ["C", 0.1667, 0.8333, 0.1707], ["C", 0.0, 0.0, 0.1707], ["C", 0.1667, 0.3333, 0.1707], ["C", 0.3333, 0.6667, 0.1707], ["C", 0.3333, 0.1667, 0.1707], ["C", 0.5, 0.5, 0.1707], ["C", 0.6667, 0.8333, 0.1707], ["C", 0.5, 1.0, 0.1707], ["C", 0.6667, 0.3333, 0.1707], ["C", 0.8333, 0.6667, 0.1707], ["C", 0.8333, 0.1667, 0.1707], ["Si", 1.0, 0.5, 0.2103], ["Si", 0.1667, 0.8333, 0.2103], ["Si", 0.0, 0.0, 0.2103], ["Si", 0.1667, 0.3333, 0.2103], ["Si", 0.3333, 0.6667, 0.2103], ["Si", 0.3333, 0.1667, 0.2103], ["Si", 0.5, 0.5, 0.2103], ["Si", 0.6667, 0.8333, 0.2103], ["Si", 0.5, 1.0, 0.2103], ["Si", 0.6667, 0.3333, 0.2103], ["Si", 0.8333, 0.6667, 0.2103], ["Si", 0.8333, 0.1667, 0.2103], ["C", 0.1667, 0.6667, 0.2234], ["C", 0.3333, 0.0, 0.2234], ["C", 0.1667, 0.1667, 0.2234], ["C", 0.3333, 0.5, 0.2234], ["C", 0.5, 0.8333, 0.2234], ["C", 0.5, 0.3333, 0.2234], ["C", 0.6667, 0.6667, 0.2234], ["C", 0.8333, 0.0, 0.2234], ["C", 0.6667, 0.1667, 0.2234], ["C", 0.8333, 0.5, 0.2234], ["C", 0.0, 0.8333, 0.2234], ["C", 0.0, 0.3333, 0.2234], ["H", 0.1667, 0.6667, 0.2458], ["H", 0.3333, 0.0, 0.2458], ["H", 0.1667, 0.1667, 0.2458], ["H", 0.3333, 0.5, 0.2458], ["H", 0.5, 0.8333, 0.2458], ["H", 0.5, 0.3333, 0.2458], ["H", 0.6667, 0.6667, 0.2458], ["H", 0.8333, 0.0, 0.2458], ["H", 0.6667, 0.1667, 0.2458], ["H", 0.8333, 0.5, 0.2458], ["H", 0.0, 0.8333, 0.2458], ["H", 0.0, 0.3333, 0.2458], ["O", 0.0207, 0.0161, 0.9641], ["Lu", 0.4621, 0.0006, 0.6974], ["Lu", 0.9415, 0.8543, 0.8204], ["O", 0.9789, 0.6426, 0.6667], ["O", 0.6534, 0.4222, 0.7846], ["O", 0.0401, 0.8579, 0.7817], ["Lu", 0.0756, 0.0438, 0.6908], ["O", 0.5168, 0.7995, 0.8531], ["Lu", 0.9835, 0.6344, 0.8751], ["O", 0.1507, 0.3311, 0.6071], ["O", 0.3242, 0.6548, 0.6063], ["O", 0.4695, 0.1401, 0.7294], ["O", 0.8346, 0.3032, 0.6638], ["Lu", 0.3268, 0.0073, 0.6342], ["O", 0.9219, 0.6505, 0.8298], ["O", 0.0127, 0.5146, 0.9056], ["O", 0.8172, 0.7908, 0.6588], ["Lu", 0.6723, 0.5359, 0.6327], ["O", 0.8241, 0.9524, 0.835], ["O", 0.5084, 0.4714, 0.9659], ["O", 0.3263, 0.6822, 0.9648], ["O", 0.6766, 0.1041, 0.8887], ["O", 0.8422, 0.693, 0.9635], ["Lu", 0.4969, 0.8869, 0.7565], ["Ba", 0.0179, 0.2948, 0.9247], ["O", 0.6626, 0.9865, 0.6569], ["O", 0.7413, 0.7529, 0.7308], ["O", 0.3373, 0.7612, 0.9071], ["O", 0.1595, 0.9491, 0.8362], ["O", 0.9877, 0.161, 0.7163], ["Lu", 0.8404, 0.9772, 0.6325], ["O", 0.3427, 0.1662, 0.6061], ["Lu", 0.1543, 0.7656, 0.8122], ["Ba", 0.7685, 0.4758, 0.9347], ["Lu", 0.9999, 0.7885, 0.635], ["O", 0.6026, 0.2636, 0.9666], ["O", 0.6369, 0.9896, 0.7166], ["Lu", 0.6167, 0.2625, 0.8749], ["O", 0.9976, 0.9787, 0.6062], ["Ba", 0.5672, 0.7133, 0.6939], ["Lu", 0.8201, 0.1353, 0.6889], ["O", 0.4343, 0.1935, 0.8993], ["O", 0.7515, 0.484, 0.8736], ["O", 0.2886, 0.4708, 0.8286], ["Lu", 0.6161, 0.8246, 0.8136], ["Lu", 0.1635, 0.661, 0.6876], ["Lu", 0.2519, 0.5197, 0.7878], ["Lu", 0.4779, 0.8154, 0.63], ["O", 0.8353, 0.1682, 0.6085], ["Lu", 0.1441, 0.795, 0.7488], ["O", 0.0151, 0.6071, 0.7232], ["O", 0.6666, 0.3513, 0.6081], ["O", 0.6577, 0.8301, 0.6062], ["Ba", 0.3642, 0.9378, 0.8712], ["O", 0.7087, 0.4814, 0.727], ["O", 0.9694, 0.0568, 0.8984], ["O", 0.6587, 0.8404, 0.9646], ["O", 0.3344, 0.8978, 0.7813], ["Ba", 0.235, 0.2242, 0.862], ["O", 0.4675, 0.6874, 0.7749], ["O", 0.5035, 0.503, 0.6072], ["O", 0.9836, 0.1445, 0.6602], ["O", 0.1087, 0.6049, 0.7808], ["O", 0.82, 0.1685, 0.9647], ["Lu", 0.6927, 0.5022, 0.8256], ["O", 0.2015, 0.8679, 0.9653], ["Ba", 0.4121, 0.1679, 0.7865], ["O", 0.5652, 0.4847, 0.6714], ["O", 0.1891, 0.335, 0.9648], ["Ba", 0.9019, 0.9974, 0.7579], ["Ba", 0.8578, 0.4005, 0.7576], ["O", 0.4964, 0.1558, 0.6634], ["Lu", 0.9124, 0.8755, 0.9282], ["O", 0.1469, 0.3447, 0.7617], ["Ba", 0.5787, 0.0049, 0.9401], ["Lu", 0.8666, 0.6673, 0.704], ["Lu", 0.62, 0.5802, 0.7592], ["Ba", 0.3162, 0.1986, 0.9443], ["O", 0.2816, 0.4306, 0.8929], ["O", 0.1521, 0.984, 0.6562], ["O", 0.9921, 0.4942, 0.6075], ["Lu", 0.1584, 0.6928, 0.935], ["O", 0.0325, 0.7826, 0.9092], ["O", 0.7036, 0.6883, 0.8045], ["O", 0.674, 0.9899, 0.7829], ["O", 0.5001, 0.9982, 0.6073], ["Lu", 0.2037, 0.3637, 0.7191], ["Ba", 0.3049, 0.3109, 0.644], ["Lu", 0.5056, 0.3345, 0.707], ["O", 0.0476, 0.8785, 0.7187], ["O", 0.27, 0.2314, 0.6981], ["Lu", 0.316, 0.6006, 0.8649], ["O", 0.5281, 0.2695, 0.8367], ["O", 0.7155, 0.7947, 0.9057], ["Lu", 0.6708, 0.1911, 0.6346], ["O", 0.8362, 0.6707, 0.6047], ["O", 0.1797, 0.6811, 0.8507], ["O", 0.3194, 0.8038, 0.7211], ["O", 0.1744, 0.8373, 0.6061], ["Ba", 0.4731, 0.6207, 0.9291], ["O", 0.4373, 0.469, 0.7308], ["Lu", 0.7586, 0.9592, 0.8771], ["O", 0.0034, 0.5137, 0.9638], ["O", 0.3412, 0.8338, 0.6618], ["O", 0.182, 0.4756, 0.6792], ["Lu", 0.0265, 0.3737, 0.6376]]}, "definitions": "The barrier for holes is the channel's valence edge less the insulator's, and that for electrons is the insulator's conduction edge less the channel's. By our own rule, the glass's valence edge passes over one filled level for every 20 anions, which in oxides usually puts it 0.2 to 0.7 eV under the highest, and with nitrogen can put it further. Its conduction edge passes over up to as many empty levels that are spread over fewer than ten atoms.", "run_times": ["r²SCAN and HSE06 on the channel's crystal (8 atoms): 8 s on 16 vCPUs (Intel Xeon).", "melt, quench and vibrations of the glass with PET-MAD, 6 runs (94 atoms): 1,354 to 1,436 s each on 4 vCPUs (AMD EPYC).", "r²SCAN relaxation of the glass in the DFT code, 6 runs (94 atoms): 343 to 1,235 s each on 16 vCPUs (AMD EPYC, Intel Xeon).", "levels of the glass in the DFT code, once with HSE06 and twice with dielectric-dependent PBE0, 6 runs (94 atoms): 731 to 1,010 s each on 16 vCPUs (Intel Xeon).", "melt and quench of the insulator on the channel with PET-MAD, 10 runs (274 atoms): 994 to 2,173 s each on 16 vCPUs (AMD EPYC).", "r²SCAN relaxation of the stack in the DFT code, 10 runs (370 atoms): 342 to 530 s each on 16 vCPUs (AMD EPYC, Intel Xeon)."]}